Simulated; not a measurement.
{"formula": "Na5NpO4", "space_group": "C2/m", "property": "Bader charges", "method": {"name": "r²SCAN+U (U = 1 eV on Np), with Bader's analysis of the density", "program": "our DFT code", "known_error": "In our tests on over 100 crystals, our DFT code's and VASP's mean charges of an element differed by 0.01 e in the median, and by about 0.3 e at most, in perchlorates, where our DFT code's match a calculation with all the electrons."}, "notes": ["Sites are numbered by element in the order of the structure's list, and are given only where an element's atoms differ by 0.05 e or more.", "A Bader charge is not an oxidation state: in a salt it's usually smaller, and in an alloy it also counts how the atoms share the space.", "Our own script averages the atoms' charges, and gives any maximum of the density on a bond between two like atoms of a non-metal or metalloid to those atoms.", "The values leave out spin–orbit coupling.", "The remaining notes are on the crystal's structure and ground state.", "The ground state's moments on neptunium are the spins alone, without the orbital moments that spin–orbit coupling brings. The real moments on neptunium, and their order, may be quite different, or they may vanish.", "r²SCAN+U can choose the wrong magnetic order, or give one to a crystal that really has none."], "structure": {"cell": {"a": 14.421, "b": 3.495, "c": 6.839, "beta": 99.77}, "sites": [["Na", "2a", 0, 0, 0], ["Na", "4i", 0.3216, 0, 0.6349], ["Na", "4i", 0.3396, 0, 0.2048], ["Np", "2c", 0, 0, 0.5], ["O", "4i", 0.1531, 0, 0.5729], ["O", "4i", 0.4945, 0, 0.7263]], "relaxed_in": "r²SCAN+U (U = 1 eV on Np)", "starting_structure": "a calculated one from the Alexandria database"}, "values": {"mean_charges_e": {"Na": 0.76, "Np": 2.37, "O": -1.46}, "charges_of_unlike_sites_e": {"Na1": 0.85, "Na2": 0.83, "Na3": 0.65}, "mean_basin_volumes_Å3": {"Na": 12.5, "Np": 17.0, "O": 19.4}, "electrons_outside_the_atoms_per_formula_unit": 0.33}, "ground_state": {"method": "r²SCAN+U", "program": "our DFT code", "energy_above_hull_meV_per_atom": 37, "magnetic_order": "antiferromagnetic"}, "notes_on_the_results": {"notes": ["The density has maxima away from the nuclei, whose 0.33 electrons per formula unit belong to no atom.", "The basins leave out 7% of the cell, where the density is under 0.001 electrons per bohr³ or belongs to no atom."]}, "run_times": {"this_property": ["Our DFT code, r²SCAN+U single point with Bader charges (20 atoms, 120 k-points, spin-polarised): 69 s on 16 vCPUs (Intel Xeon)."]}}